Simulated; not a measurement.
{"formula": "CaCuSb", "space_group": "P-6m2", "property": "band gap", "method": {"name": "HSE06, without phonons or spin–orbit coupling, but for the values that name the coupling", "program": "dft", "known_error": "In our tests HSE06 closed several narrow gaps, of up to 0.3 eV, and an optical one of 0.75 eV. A zero can also be false where the real crystal has a lower symmetry."}, "values": {"band_gap_eV": 0.0, "band_gap_with_spin_orbit_eV": 0.0}, "structure": {"cell": {"a": 4.413, "c": 12.551}, "sites": [["Ca", "1a", 0, 0, 0], ["Ca", "2g", 0, 0, 0.3351], ["Cu", "1d", "1/3", "2/3", 0.5], ["Cu", "2i", "2/3", "1/3", 0.1649], ["Sb", "1f", "2/3", "1/3", 0.5], ["Sb", "2h", "1/3", "2/3", 0.1714]], "relaxed_in": "r²SCAN", "starting_structure": "a calculated one from the Alexandria database"}, "ground_state": {"method": "r²SCAN", "program": "dft", "energy_above_hull_meV_per_atom": 18, "band_gap_eV": 0.0, "band_gap_with_spin_orbit_eV": 0.0, "magnetic_order": "none"}, "notes_on_the_results": {"notes": ["The valence and conduction bands overlap, by at least 0.18 eV.", "When HSE06 is made self-consistent with spin–orbit coupling, any gap is still under 0.05 eV.", "The remaining notes are on the crystal's structure and ground state.", "The crystal lies 18 meV per atom above another structure of this formula, a measured one (COD 1540131) in space group P6_3/mmc."]}, "run_times": {"this_property": ["HSE06 single point with band energies (9 atoms, 108 k-points, bands at 3 k-points): 56 s on 16 vCPUs (Intel Xeon).", "HSE06+SOC single point with band energies (9 atoms, 108 k-points, bands at 1 k-point): 2.7 min on 32 vCPUs (Intel Xeon).", "Together these used 1.7 vCPU-hours."]}}